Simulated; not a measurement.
{"property": "core-level binding energies and their shifts (XPS)", "surface": "hydroxylated monoclinic HfO₂(-111), with 2.3 terminal OH and 2.3 bridging OH per nm²", "species": "HCHO (formaldehyde), adsorbed whole. Its O is bonded to 1 Hf of the surface; its C is bonded to 1 O of the surface. Within the slab 1 Hf–O bond opened.", "structure_from": "r²SCAN+rVV10 in our DFT code relaxed it, after a search with a learned potential. It's the lowest structure found in which the adsorbate stays whole, and its reactions, which may lead lower, weren't searched for. In that functional it lies at -1.53 eV from the clean slab and the free adsorbate.", "series": ["Core levels after adsorption of aldehydes and ketones on hydroxylated monoclinic HfO₂(-111), with 2.3 terminal OH and 2.3 bridging OH per nm², changing the groups on the carbonyl", "Core levels after adsorption of HCHO on hydroxylated crystalline oxides, changing the oxide", "Core levels after adsorption of HCHO on the metals, nitrides and oxides that meet in selective deposition, changing the surface", "Core levels after adsorption of HCHO on monoclinic HfO₂(-111), changing how the surface is ended"], "slab": "The slab was cut from the bulk crystal, with 3 trilayers, of which the lowest is held. Water was split on it, at places that were sought with the learned potential PET-MAD and ranked in r²SCAN+rVV10. Its back has the same ending, which is held too. Here its cell has 14 H, 79 O, 36 Hf and C in all, on 1.31 nm², which makes 0.76 of the added species per nm². A terminal OH can lean over to bridge two Hf at almost no change of energy, so an adsorbate can move it. On the like face of ZrO₂ every OH is bridging.", "definition": "A binding energy is the energy that takes one electron out of that atom's core shell, with the other electrons relaxed and the nuclei held, as in the main line of an X-ray photoelectron spectrum (XPS). It counts from the clean face's vacuum level, with the substrate's own lines held where they are on the clean face, as spectra are aligned in practice. A measured spectrum counts from the sample's Fermi level, and so lies several eV lower, so it's the distances between the lines here, the substrate's included, that compare with one. A shift is this line less the other, so that a positive one is a higher binding energy. Its initial-state part is the change in the depth of the shell's Kohn–Sham level without a hole, and its final-state part is the rest, which is negative where the hole is better screened. Satellites, multiplets and vibrations are left out.", "method": "Plane-wave PAW DFT in VASP 6.6.1, in r²SCAN, HSE06 and PBEsol, all on that one structure, with a cutoff of 450 eV, real-space projectors, Gaussian smearing of 0.05 eV, the Γ point, and the Coulomb kernel cut off across the vacuum. The PAW files are H, O, Hf_sv_GW and C. Each energy is the difference of two self-consistent total energies, with and without the hole (ΔSCF). The hole is spherical and has no spin, and the rest of the core is frozen. The runs have no spin. The electron leaves the slab. Our own classical correction turns the thin slab, with a hole in every cell, into a thick solid with one hole. It treats the hole as a charge in a layered dielectric (after Komsa and Pasquarello, Phys. Rev. Lett. 110, 095505, 2013), whose permittivity is the slab's own answer to a field in r²SCAN. With a hole the bands' fillings are held, with few or no empty bands, so VASP's warnings of too few bands and of their order are expected. The energy is minimised until a step gains under 3 meV, or for at most 16 steps (twice, if those still gain over 30), in PBEsol from the ground state's orbitals, and then in each other functional from the last one's. That aims at the state which grows out of the ground state, though where the hole pulls an empty level down, electrons can drift into it. Charges are Bader's, from critic2, and count the hole's own. They're only a rough guide to a shift, since a hole makes its atom's basin swell, and the border between two atoms of one element moves easily. So a species' gain of Bader electrons overstates what the hole draws from the slab, most of all where its atom is bonded to the surface. A bond here is a distance within about 0.4 Å of the sum of two covalent radii.", "scale": "The calculation gives only differences, so each functional is made to match one measured line of each element, which no shift depends on: O 1s at 539.9 eV in H2O gas (as given by Ozaki et al., 2016); C 1s at 290.84 eV in CH4 gas (as given by Wang and Chong, 2025); Hf 4f7/2 at 14.2 eV from the Fermi level in hafnium (as given by the X-Ray Data Booklet), with HSE06 made to match r²SCAN on HfCl4 gas instead. ", "known_errors": "Our lab check was on OH, water and small molecules on oxides, half of them on TiO₂. r²SCAN missed 14 measured shifts between two lines of one element in one sample by 0.30 eV on average, or 11% of their mean size (HSE06 by 0.31 eV and PBEsol by 0.29 eV), and by 1.1 at most, and had the right sign in 14 of the 14 of 0.2 eV or more. It missed 4 distances between lines of unlike elements by 0.34 eV on average, or 0.16% (HSE06 by 0.26 eV and PBEsol by 0.53 eV), and by 0.5 at most. That met our own marks. It had no case like this one, with such a species on this sort of substrate, so these values' errors may be larger. A transition metal's own line in a compound is less sure: r²SCAN missed 6 measured shifts of Ti, Cr, Fe and Co between gases by 0.45 eV on average, or 18% (HSE06 by 0.30 eV). The scale of Hf is set in a metallic crystal, and carries over to other materials less well. On such scales r²SCAN's binding energies of gases were off from measurements by -0.1 to +0.1 eV for Sn, -1.2 to -0.3 eV for Ti, -1.1 to -0.3 eV for Cr, +0.3 to +0.4 eV for Fe and +0.2 to +0.9 eV for Co (at most 0.3%), and no other element was tested. A distance between such a line and another element's has that error too, and shifts between like compounds should be surer. On the molecules by which we chose the PAW files, r²SCAN's shifts differed on average from those of all-electron PySCF, whose whole core relaxes, by 0.03 eV for O (2%; 8 molecules; 0.05 eV in the final-state part alone), 0.05 eV for C (1%; 10 molecules; 0.03 eV in the final-state part alone) and 0.04 eV for Hf (2%; 3 molecules; 0.25 eV in the final-state part alone). In tests on a few insulators and semiconductors, a line moved by 0.03 eV on average and 0.16 at most with the holes twice as far apart, at the same coverage (21 holes, in PBEsol); by 0.03 eV on average and 0.10 at most with a thicker slab (9 holes, in PBEsol); by 0.01 eV on average and 0.08 at most with a finer k-mesh (15 holes, in PBEsol); by 0.03 eV on average and 0.13 at most with a cutoff of 600 eV and exact projectors (9 holes, in r²SCAN). Between our thin slabs of one compound, the distance of the substrate's own lines from each other varies by up to about 0.4 eV (0.7 in SrTiO₃). No shift of a surface species from a free molecule was checked against measurements, and such a one also has the error of the face's vacuum level. The lines are for this coverage, and include the field of the species in the other cells. In three PBEsol tests outside metals, a quarter of the coverage moved a line by 0.14 to 0.37 eV, or 14 to 27% of the species' change to the vacuum level. A line also depends on its structure: bonds 0.02 Å shorter moved one molecule's Hf 4f by 0.22 eV.", "substrate": {"about": "Its own lines are of a hole on one atom near the clean slab's middle, which is only 5 Å under its outermost atoms, moved by their initial-state shifts to the mean of that element's atoms there.", "binding_energy_eV": {"Hf 4f7/2": {"r²SCAN": 21.33, "HSE06": 21.31, "PBEsol": 20.97}, "O 1s": {"r²SCAN": 535.2, "HSE06": 535.2, "PBEsol": 535.35}}, "standard_deviation_of_those_atoms'_levels_in_r²SCAN_eV": {"Hf": 0.05, "O": 0.21}, "electronic_permittivity_in_the_slab's_middle_in_r²SCAN": 4.4, "change_of_the_vacuum_level_from_the_clean_face's_in_r²SCAN_eV": 0.05}, "lines": [{"line": "O 1s", "atom": "O1", "which_is": "O in HCHO, bonded to C, and to Hf of the surface", "atoms_like_it_with_itself": 1, "bond_lengths_ang": {"C": [1.36], "surface Hf": [2.03]}, "height_over_the_clean_face's_outermost_heavy_atom_ang": 0.2, "binding_energy_eV": {"r²SCAN": 535.82, "HSE06": 535.78, "PBEsol": 535.91}, "shifts": [{"from": "the substrate's own line", "eV": {"r²SCAN": 0.61, "HSE06": 0.58, "PBEsol": 0.57}, "initial-state_part_in_r²SCAN_eV": -0.28, "final-state_part_in_r²SCAN_eV": 0.89}, {"from": "free HCHO's O bonded to C", "eV": {"r²SCAN": -3.63, "HSE06": -3.65, "PBEsol": -3.7}, "initial-state_part_in_r²SCAN_eV": -1.11, "final-state_part_in_r²SCAN_eV": -2.52}], "in_r²SCAN": {"bader_charge_without_and_with_the_hole_e": [-1.25, -0.71], "species'_gain_of_bader_electrons_with_the_hole": 0.35, "correction_for_the_hole's_images_already_included_eV": 2.46}}, {"line": "C 1s", "atom": "C2", "which_is": "C in HCHO, bonded to 2 H and O, and to O of the surface", "atoms_like_it_with_itself": 1, "bond_lengths_ang": {"H": [1.1, 1.1], "O": [1.36], "surface O": [1.45]}, "height_over_the_clean_face's_outermost_heavy_atom_ang": 0.4, "binding_energy_eV": {"r²SCAN": 292.43, "HSE06": 292.5, "PBEsol": 292.33}, "shifts": [{"from": "free HCHO's C bonded to 2 H and O", "eV": {"r²SCAN": -2.2, "HSE06": -2.17, "PBEsol": -2.25}, "initial-state_part_in_r²SCAN_eV": 0.09, "final-state_part_in_r²SCAN_eV": -2.29}], "in_r²SCAN": {"bader_charge_without_and_with_the_hole_e": [1.09, -0.02], "species'_gain_of_bader_electrons_with_the_hole": 0.66, "correction_for_the_hole's_images_already_included_eV": 2.51}}, {"line": "Hf 4f7/2", "atom": "Hf3", "which_is": "surface Hf bonded to 5 O, and to O of the species", "atoms_like_it_with_itself": 1, "bond_lengths_ang": {"O": [2.07, 2.09, 2.09, 2.11, 2.15], "species O": [2.03]}, "height_over_the_clean_face's_outermost_heavy_atom_ang": -1.5, "binding_energy_eV": {"r²SCAN": 21.22, "HSE06": 21.21, "PBEsol": 20.86}, "shifts": [{"from": "the substrate's own line", "eV": {"r²SCAN": -0.11, "HSE06": -0.09, "PBEsol": -0.11}, "initial-state_part_in_r²SCAN_eV": -0.35, "final-state_part_in_r²SCAN_eV": 0.24}], "in_r²SCAN": {"bader_charge_without_and_with_the_hole_e": [2.67, 2.83], "correction_for_the_hole's_images_already_included_eV": 2.29}}, {"line": "O 1s", "atom": "O4", "which_is": "surface O bonded to 2 Hf, and to C of the species", "atoms_like_it_with_itself": 1, "bond_lengths_ang": {"Hf": [2.14, 2.18], "species C": [1.45]}, "height_over_the_clean_face's_outermost_heavy_atom_ang": -0.8, "binding_energy_eV": {"r²SCAN": 536.5, "HSE06": 536.52, "PBEsol": 536.62}, "shifts": [{"from": "the substrate's own line", "eV": {"r²SCAN": 1.3, "HSE06": 1.32, "PBEsol": 1.27}, "initial-state_part_in_r²SCAN_eV": 0.77, "final-state_part_in_r²SCAN_eV": 0.53}], "in_r²SCAN": {"bader_charge_without_and_with_the_hole_e": [-1.25, -0.75], "correction_for_the_hole's_images_already_included_eV": 2.36}}], "agreement_of_the_functionals": {"shifts_whose_sign_they_agree_on": 4, "shifts_whose_sign_they_disagree_on": 0, "other_shifts_within_0.1_eV_of_zero_in_one_or_more": 1, "their_mean_span": "0.05 eV, or 3% of the shifts' mean size"}, "clean_face's_top_atoms'_binding_energies_in_r²SCAN_eV": ["O bonded to H and Hf, 0.0 Å deep: 535.96", "Hf bonded to 7 O, 1.9 Å deep: 21.28", "Hf bonded to 7 O, 2.2 Å deep: 21.59", "O bonded to H and 2 Hf, 0.6 Å deep: 536.22", "O bonded to 3 Hf, 1.3 Å deep: 534.75", "O bonded to 3 Hf, 1.2 Å deep: 535.15", "Hf bonded to 6 O, 1.9 Å deep: 21.52", "O bonded to 4 Hf, 2.8 Å deep: 535.51", "O bonded to 3 Hf, 2.0 Å deep: 534.75", "O bonded to 3 Hf, 1.7 Å deep: 535.11", "O bonded to 3 Hf, 3.2 Å deep: 535.19"], "structure": {"about": "In Å, with z along the outward normal. The atoms with lines are numbered, and the rest of the species and the slab's nearest atoms follow.", "cell_ang": [[11.87, 0.0, 0.0], [-4.945, 11.033, 0.0], [0.0, 0.0, 22.0]], "atoms": ["O1 0.00 0.00 0.00", "C2 -0.20 1.33 0.24", "Hf3 0.93 -0.56 -1.71", "O4 -0.42 2.03 -1.01", "H -1.09 1.50 0.86", "H 0.68 1.79 0.72", "O 1.92 -1.42 -3.32", "O 1.97 1.23 -2.01", "O -0.05 -2.40 -1.57", "O 2.71 -1.25 -0.80", "Hf 1.05 3.13 -2.10", "O -0.85 -0.19 -2.85", "Hf -2.05 1.55 -2.38", "O -1.03 3.49 -2.87", "H -2.59 3.30 -0.40", "H 3.17 -0.50 -0.35", "O -3.13 2.54 -0.77", "H -1.66 -2.40 0.43", "H -1.01 4.75 0.36", "O -1.80 4.81 -0.19", "Hf 3.66 -2.22 -2.43", "O 0.59 5.11 -1.48", "Hf -2.11 -1.90 -2.07", "O 3.84 1.13 -0.15", "O -2.41 -2.48 -0.16", "O 1.11 2.85 -4.06", "O 2.40 -3.80 -1.91"]}, "run_times": ["the ground state of a slab in VASP, in PBEsol and then r²SCAN and then HSE06, with its answer to a field (130 atoms): 2,908 s on 16 vCPUs (Intel Xeon).", "a core hole of a slab in VASP, in PBEsol and then r²SCAN and then HSE06, 4 runs (130 atoms): 1,997 to 2,510 s each on 16 vCPUs (AMD EPYC, Intel Xeon)."]}